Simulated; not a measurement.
{"formula": "V3NiAu", "space_group": "I4mm", "property": "magnetic ordering temperature, exchange couplings and magnons", "method": {"name": "r²SCAN linear response, with a classical Monte Carlo", "program": "The DFT code and UppASD 6.0.2"}, "notes": ["The spins are turned slightly, with all the electrons free to relax, and the energy is mapped on E = −Σ J e·e over pairs of unit vectors, so a positive J favours parallel spins.", "The Curie–Weiss temperature is much rougher than an ordering temperature, and can have the wrong sign where couplings compete.", "A coupling's neighbours are the number of such pairs that an atom of its first site has, on average.", "An element's sites are numbered as they come in the structure.", "The values leave out spin–orbit coupling.", "The remaining notes are on the crystal's structure and ground state.", "r²SCAN can give a metal moments that are too large, or that the real one lacks, and can choose the wrong order."], "caution": "Some of these results are doubtful; see the notes after them.", "structure": {"cell": {"a": 3.04, "c": 14.673}, "sites": [["V", "2a", 0, 0, 0], ["V", "2a", 0, 0, 0.1947], ["V", "2a", 0, 0, 0.5945], ["Ni", "2a", 0, 0, 0.7769], ["Au", "2a", 0, 0, 0.3871]], "relaxed_in": "r²SCAN", "starting_structure": "a calculated one from the Open Quantum Materials Database"}, "values": {"neel_temperature_K": 250, "mean_field_temperature_K": 462, "curie_weiss_temperature_K": -309, "model_keeps_the_order": true, "magnon_bandwidth_meV": 343, "fastest_magnon_speed_km_per_s": 59, "mean_spins_by_hirshfeld_partitioning_μB": {"V1": 1.25, "V2": 0.77}, "chief_couplings": [{"pair": "V1–V2", "distance_Å": 2.86, "neighbours": 1, "spins": "opposed", "J_meV": -5.4}, {"pair": "V1–V2", "distance_Å": 4.17, "neighbours": 4, "spins": "parallel", "J_meV": 15.5}, {"pair": "V1–V2", "distance_Å": 4.97, "neighbours": 4, "spins": "half opposed", "J_meV": -1.9}, {"pair": "V1–V1", "distance_Å": 3.04, "neighbours": 4, "spins": "opposed", "J_meV": -16.5}, {"pair": "V1–V1", "distance_Å": 6.08, "neighbours": 4, "spins": "parallel", "J_meV": -13.6}, {"pair": "V1–V1", "distance_Å": 6.8, "neighbours": 8, "spins": "opposed", "J_meV": -5.4}, {"pair": "V2–V2", "distance_Å": 3.04, "neighbours": 4, "spins": "opposed", "J_meV": -4.4}, {"pair": "V2–V2", "distance_Å": 4.3, "neighbours": 4, "spins": "parallel", "J_meV": 3.5}, {"pair": "V2–V2", "distance_Å": 6.08, "neighbours": 4, "spins": "parallel", "J_meV": -3.4}]}, "ground_state": {"method": "r²SCAN", "program": "dft", "energy_above_hull_meV_per_atom": 45, "magnetic_order": "antiferromagnetic", "kind_of_order_is_decided_in_this_method": null}, "notes_on_the_results": {"notes": ["The state that began with all its spins parallel has lost its moments, and lies 14 meV per spin above this order in r²SCAN, which is far less than parallel spins do in the model. So its spins don't follow the model, and none of these values can be relied on.", "In this calculation it is a metal. The spins of V1 and V2 are given the atoms' own moments, by Hirshfeld's partitioning, since the DFT code's figure for the moment that turns with each is much smaller, or of the other sign. The magnons depend on that choice, and are rough.", "All of one atom's couplings add up to: V1 +137, V2 +92.2 meV. In such a sum each counts as positive where it favours this order. The model fades them out between 12 and 24 Å, and each sum is of the faded ones, though the chief couplings are given whole. In the model, parallel spins lie 85 meV per spin above this order, with the structure held.", "This order isn't quite stable in the model, but cooling it in UppASD finds nothing that is lower by a thousandth of its energy. But the DFT code, with all the couplings that its k-mesh gives and none faded out, warned that the order is unstable. So it is doubtful that the order holds, though the model keeps it.", "In one direction its order has next to no stiffness, since its layers or chains are hardly coupled or since couplings cancel, and a lone layer or chain of such spins never quite orders. So the Monte Carlo's figure is only an estimate: the temperature at which the order spreads across the finite sample that was simulated, or across one of its layers. Whether and where the real crystal orders would depend on its anisotropy and on quantum fluctuations, which are left out. Couplings that oppose this order cancel 43% of those that favour it. The Monte Carlo's figure is sensitive to errors in that share.", "The magnons are from linear spin-wave theory without anisotropy. The long waves' speed in the slowest direction couldn't be settled. The higher magnons would be broadened by the electrons' spin flips.", "The response is on a k-mesh of 768 points, with a smearing of 0.1 eV.", "A metal's distant couplings converge slowly. In our test on 142 metals of up to 16 atoms, by the force theorem, a k-mesh 1.5 times as fine, with the couplings faded out by 36 Å, changed the mean-field temperature by a median 1%. It changed those stiffnesses and magnon speeds that we would give as values by a median 3%, and one in ten by over 14%, and it reversed the order's stability against small turns in 9 of the metals.", "The remaining notes are on the crystal's structure and ground state.", "Whether the kind of order is decided isn't given, since it didn't pass our checks."]}, "run_times": {"this_property": ["r²SCAN single point (10 atoms, 100 k-points, spin-polarised, light settings): 14 s on 4 vCPUs (AMD EPYC).", "r²SCAN single point with exchange couplings (10 atoms, 768 k-points, spin-polarised): 69 min on 16 vCPUs (Intel Xeon).", "UppASD, classical Heisenberg Monte Carlo temperature scan with the model's ground state and spin waves (4 spins and 3,426 couplings per cell, supercells of some thousands of spins): 14 min on 4 vCPUs (AMD EPYC).", "Together these used 19 vCPU-hours."]}}